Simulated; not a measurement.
{"material": "amorphous Ba₀.₅P₀.₅O₁.₅N₀.₁₇ on GaN", "family": "amorphous insulators on GaN and silicon carbide", "design": {"channel": "GaN", "host": "Ba", "guest": "P", "share": 0.5, "nitrogen": 0.1}, "what": "one cell of amorphous Ba₀.₅P₀.₅O₁.₅N₀.₁₇", "formula": "Ba19N7O56P19", "method": "Quenched from the melt with the learned potential PET-MAD, which also gave the vibrations, and relaxed with its cell in r²SCAN (our DFT code). The gap with vibrations is from one snapshot, so its difference from the gap at rest is noisy. A gap is at Γ. It passes over one filled level for every 20 anions, and up to as many empty ones that are spread over fewer than ten atoms. The optical permittivity is from r²SCAN in VASP.", "check_against_measurements": {"summary": "Barriers for holes were compared with 18 photoemission values from three groups, mostly of simple oxides on GaN. A change of insulator within one group's values was 0.63 eV off, against 1.03 eV for predicting no change, but among the metal oxides alone it was hardly better than predicting no change. Barriers for electrons failed the same check (1.6 eV off, no better than no change), and oxynitrides, the interface's own dipole and the other properties are unchecked.", "properties": {"barrier for holes": {"bar": "missed, with an error in a change of 0.63 eV, where 0.5 was allowed and predicting no change gives 1.03", "least_change_taken_as_resolved": "0.65 eV"}}, "failed": {"barrier for electrons": "an error in a change of 1.63 eV, against a bar of 0.50 and 1.60 for predicting no change"}}, "known_limit": "Against 12 measured cases on GaN and SiC, ten of this method's conduction edges were within about 0.8 eV, as often high as low. MgO's was about 3 eV too low, and that of an oxide of Al and Ti 1.5 eV too high. So a change in the barrier for electrons between insulators was no better than predicting none.", "caveats": ["By our own rule, a cell is partly crystallised if its cations' strongest Bragg peak is over half a perfect crystal's. Glassy ones have 0.15 to 0.4 of it, and some lie between.", "The hybrid's gaps of these glasses can miss those of real films by about 2 eV either way. Silica's is 9.9 eV against a measured 8.9 (Afanas'ev and Stesmans, 2000), and MgO's barriers on GaN are 2.3 eV for holes and 0.1 for electrons, against a measured 1.2 and 2.8 (Supardan and colleagues, 2019)."], "quench_ps": 13.8, "partly_crystallised": false, "density_g_cm3": 4.049, "optical_permittivity_zz": 2.732, "gap_ev": {"r2scan": 4.286, "hse06": 5.196, "dielectric_dependent_pbe0": 6.749, "dielectric_dependent_pbe0_with_vibrations": 7.013}, "cations": {"Ba": {"anions_around": 7.211, "median_bond_angstrom": 2.784}, "P": {"anions_around": 3.947, "median_bond_angstrom": 1.546}}, "largest_force_left_ev_angstrom": 0.365, "structure_from_learned_potential": {"lattice_angstrom": [[12.098, 0.0, 0.0], [0.0, 12.098, 0.0], [0.0, 0.0, 12.098]], "sites_fractional": [["Ba", 0.6933, 0.2292, 0.3746], ["P", 0.2427, 0.9819, 0.1314], ["P", 0.7889, 0.9964, 0.0764], ["O", 0.102, 0.6774, 0.5833], ["P", 0.148, 0.1431, 0.6683], ["O", 0.4925, 0.3645, 0.8476], ["O", 0.2501, 0.2998, 0.4624], ["Ba", 0.0849, 0.2231, 0.9226], ["O", 0.3322, 0.4084, 0.2992], ["O", 0.7704, 0.3825, 0.8564], ["O", 0.9049, 0.244, 0.7762], ["Ba", 0.8006, 0.7081, 0.1979], ["O", 0.8976, 0.9841, 0.4423], ["O", 0.8528, 0.4155, 0.4269], ["N", 0.4603, 0.2277, 0.0633], ["Ba", 0.1943, 0.4451, 0.1301], ["O", 0.6382, 0.6331, 0.7602], ["P", 0.9065, 0.3042, 0.184], ["Ba", 0.6275, 0.8643, 0.5471], ["Ba", 0.5165, 0.5278, 0.309], ["P", 0.4169, 0.4575, 0.8865], ["P", 0.1001, 0.7976, 0.6243], ["O", 0.3784, 0.5168, 0.7816], ["O", 0.0114, 0.6046, 0.1756], ["O", 0.2546, 0.8132, 0.9266], ["O", 0.0673, 0.1464, 0.5702], ["O", 0.5663, 0.9783, 0.9052], ["P", 0.5908, 0.7408, 0.8024], ["Ba", 0.9953, 0.0096, 0.2469], ["O", 0.7548, 0.0308, 0.8271], ["P", 0.0492, 0.6975, 0.0961], ["P", 0.5063, 0.6497, 0.0194], ["Ba", 0.5371, 0.947, 0.1579], ["O", 0.7429, 0.9032, 0.9889], ["O", 0.6491, 0.4278, 0.4599], ["N", 0.4711, 0.9045, 0.3771], ["Ba", 0.3298, 0.6496, 0.6326], ["Ba", 0.0301, 0.3658, 0.5429], ["O", 0.3338, 0.1555, 0.9058], ["Ba", 0.0336, 0.8961, 0.9159], ["O", 0.3473, 0.0477, 0.0843], ["N", 0.3901, 0.6926, 0.0517], ["Ba", 0.3662, 0.3039, 0.6666], ["O", 0.0486, 0.8687, 0.5215], ["O", 0.98, 0.7011, 0.9902], ["O", 0.509, 0.0305, 0.6375], ["O", 0.7361, 0.5669, 0.3359], ["P", 0.5077, 0.2347, 0.185], ["P", 0.2775, 0.4149, 0.4145], ["O", 0.5025, 0.5365, 0.9544], ["O", 0.2652, 0.1046, 0.6345], ["N", 0.6873, 0.8324, 0.7945], ["O", 0.485, 0.7758, 0.744], ["O", 0.3436, 0.7174, 0.3395], ["P", 0.8884, 0.3675, 0.809], ["O", 0.0219, 0.3004, 0.136], ["O", 0.5859, 0.6377, 0.114], ["P", 0.3432, 0.1761, 0.0286], ["Ba", 0.8654, 0.6565, 0.7182], ["O", 0.474, 0.7175, 0.4974], ["O", 0.5108, 0.2025, 0.5197], ["O", 0.3568, 0.4734, 0.4972], ["O", 0.3237, 0.4277, 0.9625], ["N", 0.5577, 0.801, 0.3179], ["O", 0.5767, 0.3374, 0.2027], ["O", 0.5646, 0.7315, 0.9332], ["O", 0.0345, 0.8096, 0.1572], ["P", 0.7574, 0.4985, 0.4413], ["O", 0.1594, 0.2632, 0.714], ["Ba", 0.6502, 0.4352, 0.6836], ["Ba", 0.8836, 0.0658, 0.6586], ["O", 0.6869, 0.0942, 0.5522], ["Ba", 0.3598, 0.9642, 0.7862], ["N", 0.5051, 0.1415, 0.2697], ["Ba", 0.1268, 0.6895, 0.3508], ["O", 0.2227, 0.0075, 0.2516], ["O", 0.8871, 0.2073, 0.2623], ["O", 0.8911, 0.4386, 0.7006], ["P", 0.92, 0.8648, 0.4739], ["O", 0.9793, 0.4023, 0.8885], ["O", 0.9039, 0.0316, 0.04], ["P", 0.5766, 0.1335, 0.6053], ["O", 0.2879, 0.8593, 0.1259], ["O", 0.7895, 0.9309, 0.1845], ["O", 0.0212, 0.813, 0.721], ["O", 0.2158, 0.8413, 0.6435], ["P", 0.6813, 0.9402, 0.8719], ["O", 0.7042, 0.0884, 0.0811], ["O", 0.1462, 0.0072, 0.0576], ["Ba", 0.3457, 0.0947, 0.4196], ["O", 0.9264, 0.7879, 0.375], ["O", 0.1676, 0.4812, 0.4023], ["Ba", 0.6441, 0.2175, 0.9154], ["O", 0.598, 0.2113, 0.7035], ["O", 0.1016, 0.067, 0.7615], ["N", 0.1812, 0.6742, 0.0792], ["P", 0.4454, 0.7735, 0.3864], ["O", 0.8457, 0.8283, 0.5682], ["O", 0.2452, 0.2307, 0.0818], ["P", 0.2763, 0.7534, 0.035], ["O", 0.7717, 0.5728, 0.5433]]}, "structure_after_r2scan": {"lattice_angstrom": [[11.99, 0.239, 0.342], [0.239, 12.365, -0.357], [0.342, -0.357, 11.619]], "sites_fractional": [["Ba", 0.6764, 0.1977, 0.3469], ["P", 0.2253, 0.0055, 0.1336], ["P", 0.7756, 0.0097, 0.1086], ["O", 0.1367, 0.667, 0.5662], ["P", 0.1212, 0.131, 0.6963], ["O", 0.5024, 0.378, 0.8557], ["O", 0.2595, 0.3065, 0.4675], ["Ba", 0.0165, 0.2047, 0.9674], ["O", 0.361, 0.3602, 0.2765], ["O", 0.7645, 0.4478, 0.8018], ["O", 0.8293, 0.3106, 0.639], ["Ba", 0.8034, 0.7333, 0.2014], ["O", 0.8853, 0.9601, 0.4842], ["O", 0.9013, 0.4272, 0.3371], ["N", 0.423, 0.252, 0.0827], ["Ba", 0.1879, 0.4406, 0.1198], ["O", 0.6571, 0.6492, 0.7021], ["P", 0.8997, 0.3134, 0.2419], ["Ba", 0.645, 0.8648, 0.5475], ["Ba", 0.5443, 0.5216, 0.295], ["P", 0.42, 0.4736, 0.8842], ["P", 0.1168, 0.7821, 0.6229], ["O", 0.425, 0.545, 0.7823], ["O", 0.026, 0.6095, 0.1623], ["O", 0.2351, 0.83, 0.9262], ["O", 0.06, 0.1459, 0.5848], ["O", 0.5648, 0.9712, 0.9281], ["P", 0.6066, 0.7358, 0.7886], ["Ba", 0.9862, 0.0138, 0.2814], ["O", 0.7604, 0.0191, 0.8516], ["P", 0.0621, 0.6959, 0.0786], ["P", 0.5049, 0.6621, 0.0168], ["Ba", 0.5098, 0.9532, 0.1671], ["O", 0.7404, 0.908, 0.0219], ["O", 0.6996, 0.4122, 0.4196], ["N", 0.4756, 0.8959, 0.4026], ["Ba", 0.3536, 0.649, 0.6229], ["Ba", 0.0236, 0.3487, 0.5166], ["O", 0.3687, 0.1596, 0.8938], ["Ba", 0.0106, 0.8944, 0.9177], ["O", 0.3272, 0.0611, 0.0694], ["N", 0.4084, 0.7511, 0.0223], ["Ba", 0.3365, 0.2794, 0.7214], ["O", 0.0582, 0.8503, 0.5244], ["O", 0.0154, 0.6791, 0.9601], ["O", 0.4882, 0.0525, 0.6423], ["O", 0.7558, 0.5828, 0.3367], ["P", 0.4576, 0.259, 0.2152], ["P", 0.2998, 0.4014, 0.4001], ["O", 0.4618, 0.5415, 0.9977], ["O", 0.2425, 0.0873, 0.6665], ["N", 0.7008, 0.8229, 0.8148], ["O", 0.4981, 0.7851, 0.7496], ["O", 0.3761, 0.7117, 0.3227], ["P", 0.858, 0.3642, 0.7585], ["O", 0.0102, 0.328, 0.1697], ["O", 0.5783, 0.6567, 0.1168], ["P", 0.3323, 0.1869, 0.0191], ["Ba", 0.8831, 0.6284, 0.7275], ["O", 0.508, 0.6948, 0.4786], ["O", 0.5146, 0.2318, 0.5541], ["O", 0.384, 0.468, 0.4649], ["O", 0.3038, 0.4384, 0.9168], ["N", 0.58, 0.8157, 0.3165], ["O", 0.5634, 0.3264, 0.2116], ["O", 0.5877, 0.6777, 0.9088], ["O", 0.0184, 0.8098, 0.1305], ["P", 0.7966, 0.4904, 0.4074], ["O", 0.1296, 0.2421, 0.7627], ["Ba", 0.6255, 0.4261, 0.6478], ["Ba", 0.8485, 0.1022, 0.6677], ["O", 0.6696, 0.0844, 0.5367], ["Ba", 0.3628, 0.9579, 0.799], ["N", 0.4623, 0.1557, 0.2822], ["Ba", 0.1514, 0.6899, 0.335], ["O", 0.2118, 0.041, 0.2597], ["O", 0.9203, 0.223, 0.3302], ["O", 0.9671, 0.4229, 0.7384], ["P", 0.9284, 0.843, 0.486], ["O", 0.8611, 0.2724, 0.8433], ["O", 0.8896, 0.0466, 0.0679], ["P", 0.5728, 0.1397, 0.6166], ["O", 0.2727, 0.8834, 0.1311], ["O", 0.7797, 0.9578, 0.2241], ["O", 0.034, 0.7849, 0.7252], ["O", 0.2275, 0.8333, 0.6424], ["P", 0.6843, 0.9334, 0.8944], ["O", 0.6827, 0.0964, 0.1128], ["O", 0.1226, 0.0205, 0.068], ["Ba", 0.3371, 0.0901, 0.4514], ["O", 0.9462, 0.7934, 0.3628], ["O", 0.2012, 0.4719, 0.3627], ["Ba", 0.6361, 0.234, 0.9451], ["O", 0.6219, 0.19, 0.7253], ["O", 0.0552, 0.0569, 0.7765], ["N", 0.2012, 0.6874, 0.0825], ["P", 0.4717, 0.7659, 0.3809], ["O", 0.8587, 0.7791, 0.5666], ["O", 0.2151, 0.2353, 0.0403], ["P", 0.2774, 0.778, 0.031], ["O", 0.8415, 0.5225, 0.5229]]}, "run_times": ["r²SCAN and HSE06 on the channel's crystal in our DFT code (4 atoms): 11 s on 16 vCPUs (Intel Xeon).", "melt, quench and vibrations of the glass with PET-MAD, 6 runs (101 atoms): 1,425 to 1,992 s each on 4 vCPUs (AMD EPYC).", "r²SCAN relaxation of the glass in our DFT code, 4 runs (101 atoms): 252 to 942 s each on 16 vCPUs (Intel Xeon).", "levels of the glass in our DFT code, once with HSE06 and twice with dielectric-dependent PBE0, 4 runs (101 atoms): 474 to 612 s each on 16 vCPUs (Intel Xeon).", "r²SCAN relaxation of the glass in our DFT code, with no result, 2 runs: 806 to 1,921 s each on 16 vCPUs (Intel Xeon).", "melt and quench of the insulator on the channel with PET-MAD, 10 runs (283 atoms): 551 to 1,664 s each on 16 vCPUs (AMD EPYC, Intel Xeon).", "r²SCAN relaxation of the stack in our DFT code, 10 runs (373 atoms): 725 to 2,086 s each on 16 vCPUs (Intel Xeon)."]}